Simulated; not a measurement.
{"formula": "Tl3OsCl7", "space_group": "Cm", "property": "orbital make-up of the electronic states", "method": {"name": "r²SCAN+rVV10, with Löwdin's projections of the states", "program": "our DFT code", "known_error": "In our tests on 61 crystals, our DFT code and VASP agreed within 0.05 eV on a centre and 1 point on a share nine times in ten, but another choice of orbitals often changes a share by 10 to 60% of itself, and typically moves a centre by 0.1 eV, or by 0.3 for an early metal's d and 0.7 for a metal's p."}, "notes": ["Our DFT code projects the states on free atoms' orbitals, made orthogonal by Löwdin's method, and our own script averages over energy, so counts and shares are approximate.", "A shell's centre is the mean energy of the middle 80% of its filled states, over all its element's atoms, and its marks are the means around their 10% and 90% points. Its count includes its share of the bonds, so a formally empty shell has one too.", "Energies are from the valence-band top, and states are counted down to −12 eV, or −17 for Tl 6s, Tl 6p and Cl 3p. A shell may have gaps between its marks, so its centre is a mean and needn't be a level. Weight in a distant band can pull a mark far out, and the centre too.", "The shares of the highest filled and the lowest empty state are means over any states that are degenerate with them. Those within 0.3 eV can differ, since a flatter band nearby can outweigh that state.", "The rest of the states lies in shells that aren't named, such as most elements' outer s, or in no orbital, as between the atoms. Most metals' empty p shells aren't projected on, so their neighbours' counts and shares take in part of that weight.", "These states are calculated without spin–orbit coupling, which would split Os 5d and Tl 6p.", "The remaining notes are on the crystal's structure and ground state.", "Without a U, the gap in r²SCAN+rVV10 of a compound with moments on an open d shell can be several times too narrow.", "The magnetic orders were compared without spin–orbit coupling, which is strong on Os, and can change which is lowest.", "r²SCAN+rVV10 can choose the wrong magnetic order, or give one to a crystal that really has none."], "caution": "The crystal's structure or ground state is in some doubt; see the notes after the results.", "values": {"filled_shells": {"Tl 6s": {"electrons_per_atom": 1.9, "centre_eV": -4.15, "lower_mark_eV": -6.1, "upper_mark_eV": -1.4}, "Tl 6p": {"electrons_per_atom": 0.8, "centre_eV": null, "lower_mark_eV": null, "upper_mark_eV": -1.5}, "Os 5d": {"electrons_per_atom": 6.1, "centre_eV": -3.6, "lower_mark_eV": -5.9, "upper_mark_eV": -0.4}, "Cl 3p": {"electrons_per_atom": 5.3, "centre_eV": -3.36, "lower_mark_eV": -5.7, "upper_mark_eV": -1.6}}, "shares_within_0.3_eV_of_the_valence_band_top_percent": {"Os 5d": 57, "Cl 3p": 33, "Tl 6s": 5, "Tl 6p": 4, "the rest": 1}, "shares_within_0.3_eV_of_the_conduction_band_bottom_percent": {"Os 5d": 66, "Cl 3p": 26, "Tl 6p": 4, "Tl 6s": 2, "the rest": 2}, "shares_of_the_highest_filled_state_percent": {"Os 5d": 55, "Cl 3p": 36, "Tl 6s": 5, "Tl 6p": 2, "the rest": 1}, "shares_of_the_lowest_empty_state_percent": {"Os 5d": 68, "Cl 3p": 23, "Tl 6p": 7, "the rest": 2}}, "structure": {"cell": {"a": 9.476, "b": 9.767, "c": 7.36, "beta": 112.76}, "sites": [["Tl", "2a", 0, 0, 0], ["Tl", "4b", 0.0223, 0.2545, 0.4435], ["Os", "2a", 0.5132, 0, 0.9332], ["Cl", "2a", 0.372, 0, 0.1359], ["Cl", "2a", 0.6519, 0, 0.7301], ["Cl", "2a", 0.9593, 0, 0.6062], ["Cl", "4b", 0.1769, 0.3288, 0.1234], ["Cl", "4b", 0.3563, 0.1715, 0.739]], "relaxed_in": "r²SCAN+rVV10", "starting_structure": "a calculated one from the Alexandria database"}, "ground_state": {"method": "r²SCAN+rVV10", "program": "our DFT code", "energy_above_hull_meV_per_atom": 86, "magnetic_order": "antiferromagnetic"}, "notes_on_the_results": {"notes": ["Part of Tl 6p lies far down, among the s bands, which pull its lower mark down to −15.9 eV, and can pull its centre too, which comes out at −5.74 eV, so neither is given as a value.", "The remaining notes are on the crystal's structure and ground state.", "The crystal's relaxation moved far from the starting structure."]}, "run_times": {"this_property": ["Our DFT code, r²SCAN+rVV10 single point with density of states (22 atoms, 4×4×4 k-mesh, 294-point k-mesh for the density of states, spin-polarised): 3.8 min on 16 vCPUs (Intel Xeon)."]}}